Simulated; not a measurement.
{"formula": "CoAs3", "space_group": "Im-3", "property": "a calculation that gave no result", "of": "the gap in a hybrid that is tuned to an exact condition in this crystal", "method": {"name": "an optimally tuned hybrid, starting from the crystal as relaxed in r²SCAN", "program": "our DFT code", "in_general": "It is a PBE-based variant of Wing et al.'s hybrid (arXiv:2012.03278). Exact exchange has a share 1/ε∞ at long range. At short range it is tuned until removing an electron from a valence Wannier function costs its level's depth. Elements beyond Ni bring spin–orbit coupling. On 16 simple solids' measured cells, ours missed measured gaps by 0.13 eV on average, 0.4 at worst, allowing for omitted zero-point motion. Quantum ESPRESSO's patched development version 8.0dev_s227 gives the energies, Wannier90 the function, pydefect the images' term and our DFT code the bands. Our own scripts find the share and the function's level and spread, and take spin–orbit coupling and off-mesh edges from a simpler hybrid."}, "notes": ["Its times may leave out other runs that it had begun."], "structure": {"cell": {"a": 8.201}, "sites": [["Co", "8c", 0.25, 0.25, 0.25], ["As", "24g", 0, 0.1507, 0.3418]], "relaxed_in": "r²SCAN", "starting_structure": "a measured one from the Crystallography Open Database"}, "notes_on_the_results": {"notes": ["The permittivity in r²SCAN didn't converge, so there is no share of exact exchange to take from it. Its last run gave 22.2 on average, which can't be trusted."]}, "run_times": {"this_calculation": ["Our DFT code, r²SCAN DFPT permittivity and Born charges with their ground state (16 atoms, 6×6×6 k-mesh, 10×10×10 k-mesh for the field's response in a reduced basis): 3.8 min on 16 vCPUs (AMD EPYC).", "Our DFT code, r²SCAN DFPT permittivity and Born charges with their ground state (16 atoms, 500 k-points, 720-point k-mesh for the field's response in a reduced basis): 7.3 min on 32 vCPUs (AMD EPYC).", "Together these used 4.9 vCPU-hours."]}}